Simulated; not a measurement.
{"formula": "Na2MgHfTe4", "space_group": "P2/m", "property": "relaxed structure and formation energy", "method": {"name": "r²SCAN+rVV10", "program": "dft"}, "notes": ["A learned potential took the relaxation's first steps, and DFT finished it. No distortion of lower symmetry was looked for, except any that an order of spins or orbitals brings, so the crystal may be unstable against one.", "The values with spin–orbit coupling rest on a further run, with no atom moved. All the others leave it out.", "The hull is built from a list of measured and predicted phases of these elements, in the same method. Most of those were relaxed by a learned potential and then loosely by DFT, which in a few left the potential's cell as it was.", "In our tests the cohesive energies of 22 transition metals missed by 0.4 eV per atom on average, and a compound carries its elements' errors in proportion.", "A label such as Na1 counts that element's sites, in the structure's order.", "The formation energy is relative to bcc Na, hcp Mg, hcp Hf and trigonal Te.", "Our list of phases has no other structure of this formula, so none was compared.", "Its two gaps alone don't show whether spin–orbit coupling has inverted the bands.", "Without spin–orbit coupling, a narrow gap in r²SCAN+rVV10 of a compound of Sb, Te, Hg or Tl can be too wide as well as too narrow.", "With spin–orbit coupling a gap in r²SCAN+rVV10 is usually too narrow, unless the bands are inverted, so it needn't be nearer the real one than the gap without."], "caution": "Some of these results are doubtful; see the notes after them.", "values": {"formation_energy_eV_per_atom": -1.063, "energy_above_hull_meV_per_atom": 13, "cohesive_energy_eV_per_atom": 3.66, "band_gap_eV": 0.55, "gap_is_direct": true, "least_direct_gap_eV": 0.55, "density_g_per_cm3": 5.56, "volume_Å3_per_atom": 28.36, "magnetic_order": "none", "formation_energy_with_spin_orbit_eV_per_atom": -1.056, "band_gap_with_spin_orbit_eV": 0.28, "least_direct_gap_with_spin_orbit_eV": 0.28, "dimensions_of_bonding": 3, "is_polar": false, "nearest_neighbours_Å": {"Hf–Te": 2.89, "Mg–Te": 2.94, "Na–Te": 3.14}, "neighbours": {"Na1": "6 Te (4 at 3.19 and 2 at 3.23 Å) [NaTe₆ octahedron, angles 82 to 98°]", "Na2": "6 Te (2 at 3.14 and 4 at 3.18 Å) [NaTe₆ octahedron, angles 82 to 98°]", "Mg": "6 Te (4 at 2.94 and 2 at 2.99 Å) [MgTe₆ octahedron, angles 87 to 93°]", "Hf": "6 Te (2 at 2.89 and 4 at 2.92 Å) [HfTe₆ octahedron]", "Te1": "1 Hf at 2.89 Å, 2 Mg at 2.94 Å and 3 Na (2 at 3.18 and 1 at 3.23 Å)", "Te2": "2 Hf at 2.92 Å, 1 Mg at 2.99 Å and 3 Na (1 at 3.14 and 2 at 3.19 Å)"}, "lowest_mixture_of_other_formulas": [{"formula": "Na2HfTe3", "space_group": "C2/m", "share_of_atoms": 0.75, "formation_energy_eV_per_atom": -1.092, "structure_is_from": "Alexandria"}, {"formula": "MgTe", "space_group": "P6_3mc", "share_of_atoms": 0.25, "formation_energy_eV_per_atom": -1.029, "structure_is_from": "the Materials Project"}], "energy_above_that_mixture_meV_per_atom": 13}, "structure": {"cell": {"a": 7.329, "b": 4.193, "c": 7.767, "beta": 108.12}, "sites": [["Na", "1a", 0, 0, 0], ["Na", "1e", 0.5, 0.5, 0], ["Mg", "1f", 0, 0.5, 0.5], ["Hf", "1g", 0.5, 0, 0.5], ["Te", "2m", 0.2454, 0, 0.7193], ["Te", "2n", 0.2661, 0.5, 0.2763]], "relaxed_in": "r²SCAN+rVV10", "before_relaxation": {"source": "a calculated one from the Alexandria database", "space_group": "P2/m", "cell": {"a": 7.402, "b": 4.225, "c": 7.899, "beta": 107.97}, "sites": [["Na", "1a", 0, 0, 0], ["Na", "1e", 0.5, 0.5, 0], ["Mg", "1f", 0, 0.5, 0.5], ["Hf", "1g", 0.5, 0, 0.5], ["Te", "2m", 0.2446, 0, 0.7157], ["Te", "2n", 0.2686, 0.5, 0.2794]]}}, "notes_on_the_results": {"notes": ["With a gap as narrow as this crystal's, r²SCAN+rVV10 can put the wrong valley lowest, as it does in Ge.", "Through its 6 Te, Na1 shares edges with 6 Na, 4 Mg and 2 Hf, and corners with 6 Hf. Through its 6 Te, Na2 shares edges with 6 Na, 2 Mg and 4 Hf, and corners with 6 Mg. Through its 6 Te, Mg shares edges with 6 Na, 2 Mg and 4 Hf, and corners with 6 Na. Through its 6 Te, Hf shares edges with 6 Na, 4 Mg and 2 Hf, and corners with 6 Na.", "No moments survive from a start with parallel spins.", "The band gap is direct, at Γ. The conduction bands are as low at the zone-boundary point k = (0.5, 0, −0.5), to within 0.01 eV. Here k is in the reciprocal axes of the conventional cell."], "on_the_method": {"known_error": "On compounds with a large volume per atom in our tests, it missed measured formation enthalpies by 0.06 eV per atom and volumes by 1.7% on average. Its competing phases and elements may have used any of our builds. Put on one zero, their energies agreed within 0.13 meV per atom in nine of ten, but about one magnetic run in fifty ended in another state."}}, "run_times": {"relaxation_and_ground_state": ["The learned potential PET-MAD, first guess at the structure, which DFT may not use (8 atoms): 9 s on 4 vCPUs (AMD EPYC).", "r²SCAN+rVV10 single point, 3 runs (8 atoms): from 10 s (54 k-points) to 21 s (48 k-points, spin-polarised) on 4 vCPUs (Intel Xeon), summing to 50 s.", "r²SCAN+rVV10 single point (8 atoms, 256 k-points): 5 s on 16 vCPUs (AMD EPYC).", "r²SCAN+rVV10 relaxation (8 atoms, 80 k-points, 5 steps): 11 s on 16 vCPUs (Intel Xeon).", "r²SCAN+rVV10 single point with band energies (8 atoms, 96 k-points, bands at 180 k-points): 9 s on 16 vCPUs (Intel Xeon).", "r²SCAN+rVV10 single point with band energies (8 atoms, 96 k-points, bands at 22 k-points): 15 s on 4 vCPUs (Intel Xeon).", "r²SCAN+rVV10+SOC single point with band energies, 2 runs (8 atoms, 54 k-points): 6 s (with a search for the band edges over many further k-points) and 9 s (bands at 13 k-points) on 16 vCPUs.", "Together these used 16 vCPU-minutes."]}}